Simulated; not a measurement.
{"fragment": "H", "formula": "H", "covered_by": "(EtCp)*, 3 in the cell, or 1.9 a nm²", "abbreviations": {"EtCp": "ethylcyclopentadienyl, C7H9"}, "face": "Ru(0001)", "about": "Part of a network of reactions for the thermal atomic layer deposition of Ru on itself. The slab was cut from the crystal at rev-vdW-DF2's lattice (a = 2.711, c = 4.276 Å), and is 6.4 Å thick, with its lowest 50% of atoms held. In rev-vdW-DF2's tests of this slab with Cl, CO and an adatom, a finer k-mesh than the energies' moved an energy of adsorption by up to 0.01 eV (0.5%), a wider cell (where the site was the same) by 0.01 eV (0.6%), and more held layers by 0.07 eV (3.3%), where the percentages are of those energies' mean size.", "method": "Plane-wave PAW DFT in our DFT code. rev-vdW-DF2 made the structures and vibrations, from starts that learned potentials proposed, and r²SCAN+rVV10, optB88-vdW and RPBE are single points on those structures. optB88-vdW is close kin to rev-vdW-DF2, so their agreement shows little. RPBE has no dispersion, so it binds large fragments too weakly, to the slab and to each other. A star marks what is adsorbed. Energies are electronic, with no zero-point energy unless they say so. PET-MAD ran with D3 dispersion. The slab is Ru100, with its lowest 50 atoms held, in a cell of 1.59 nm² by 25 Å, with a dipole correction. Its k-mesh is 2×2 shifted for structures and 3×3 shifted for energies, which are extrapolated from a Gaussian smearing of 0.2 eV. Each energy had a search for lower electronic states. rev-vdW-DF2's also tested for a magnet, and the other methods have spin only where it found one. In a bond or a structure the slab's atoms are marked (s) and the layer's (l), and z is from the slab's highest atom under the layer alone. Atoms count as bonded within 1.22 times the sum of their covalent radii plus 0.1 Å, and hollows of different stacking aren't told apart. Wavenumbers are with the slab held still, so by the reduced mass the stretch of a bond to one of its atoms is too low, by up to about half where that atom is much the lighter. The layer is held still too, so the stretch of a heavy atom's bond to one of its light atoms can be several times too low. The layer's copies are spectators, and whatever the equation names is added to them. Every structure has that same count, which stay whole on the slab but are arranged anew, and its energy is taken against the layer alone, as its own search arranged it, which needn't be the lowest way. What is added can squeeze the spectators into the rest of a small cell, which can cost more than on a wide face at this coverage. Only a metal atom that is added, bare or in a complex, may bond to spectators, and not if one of its ligands is their like. Any other bond to one counts as another species, and so as another step. Whether such a layer would form, or last at a process's temperature, isn't tested here.", "the_layer_alone_in_rev-vdW-DF2": {"copies_by_their_bonds": {"C to 1 Ru (×4); C to 2 Ru": 2, "C to 1 Ru (×5)": 1}}, "known_errors": ["Against 9 binding energies of H, O and small molecules on Ru, Rh and Ir, derived from measurements, the mean absolute error was 0.33 eV (29% of the mean size) in rev-vdW-DF2, 0.49 (43%) in r²SCAN+rVV10, 0.33 (29%) in optB88-vdW and 0.29 (25%) in RPBE. In rev-vdW-DF2, all of them were too strong. RPBE's error is mostly that of NH₃ and two alkanes, which it binds too weakly or not at all. In rev-vdW-DF2, 7 differences between them of over 0.2 eV (0.61 on average) were 25% off, and 100% had the right sign. So rev-vdW-DF2 missed our pass mark (0.2 eV and 25%, with differences under 50% off and 85% right in sign). Trends between faces are barely tested. No measured case had a halogen, a precursor or a large ligand, or was on Mo or a compound.", "That check is of clean faces. Among spectators only two values were checked, water's binding among O on Ru and CO's barrier to burning among O on Rh (with 0.44 of a layer, against the measured 0.5), and the mean absolute error was 0.18 eV (20% of the mean size) in rev-vdW-DF2, 0.33 (37%) in r²SCAN+rVV10, 0.18 (21%) in optB88-vdW and 0.27 (30%) in RPBE. These are too few for a pass.", "A lower arrangement may exist. A fragment that is no step's reactant has seldom had such a start.", "Of 161 random states and tops on covered faces, a search twice as long from another seed found one lower by over 0.1 eV for 29 (18%), by 1.12 eV at most, and only a higher one for 25. It found one for 1 of the 2 that had none.", "In 14 random cases with no spin in the narrower cells, VASP's r²SCAN+rVV10 gave the saddles' heights over their two ends within 0.008 eV of this program's on average (1.0% of their mean size), and 0.04 eV at worst."], "search": "The learned potential PET-MAD relaxed 56 starts, and then 32 changes to the lowest. Another learned potential relaxed the lowest again. DFT relaxed 4 of the proposed structures.", "reaction": "0.5 H2(g) → H*", "its_energy_eV": {"covered": {"rev-vdW-DF2": -0.61, "r²SCAN+rVV10": -0.72, "optB88-vdW": -0.56, "RPBE": -0.44, "range": "0.28 eV, 48% of their mean size (0.16 eV without RPBE)", "signs": "agree"}, "clean": {"rev-vdW-DF2": -0.62, "r²SCAN+rVV10": -0.73, "optB88-vdW": -0.56, "RPBE": -0.47}}, "rise_from_the_clean_face_eV": {"rev-vdW-DF2": 0.01, "r²SCAN+rVV10": 0.01, "optB88-vdW": 0.0, "RPBE": 0.03, "range": "0.03 eV, of values near zero (0.01 eV without RPBE)", "signs": "too near zero to tell"}, "in_rev-vdW-DF2": {"bonded": "H to 3 Ru", "bonded_on_the_clean_face": "H to 3 Ru", "bonds_to_the_slab_Å": {"H1–Ru(s)": [1.88, 1.92, 1.93]}, "bader_charge_e": -0.28, "work_function_eV": {"the_layer_alone": 3.76, "with_it": 3.76}, "wavenumbers_cm-1": "740 804 1121", "to_the_nearest_spectators_Å": ["H1–H(l) 2.60", "H1–H(l) 3.00", "H1–H(l) 3.16"], "structure_Å": "H1 0.00 0.00 0.97; Ru(s) -0.02 -1.59 -0.12; Ru(s) -1.32 0.76 -0.13; Ru(s) 1.38 0.78 -0.12; H(l) 2.00 -0.03 2.62; H(l) -1.76 1.94 2.43; H(l) 0.32 2.90 2.17"}, "notes": ["Some of the clean face's values are from a cell of another width."], "run_times": ["a search for a fragment's layers with the learned potential PET-MAD (244 atoms): 4,527 s on 16 vCPUs (AMD EPYC).", "anneals by molecular dynamics, and relaxations with a learned potential, and not DFT (148 atoms): 138 s on one shared H100.", "relaxations with a learned potential, and not DFT, 2 runs (148 to 149 atoms): 2 s each on one shared H100.", "rev-vdW-DF2 relaxation of a slab in our DFT code, 8 runs (148 to 149 atoms): 498 to 856 s each on 16 vCPUs (AMD EPYC).", "rev-vdW-DF2 single point on a slab in our DFT code, with a search for lower electronic states, 4 runs (148 to 149 atoms): 71 to 1,373 s each on 16 vCPUs (AMD EPYC).", "a search for a fragment's poses with the learned potential PET-MAD (101 atoms): 45 s on 16 vCPUs (AMD EPYC).", "a search for a fragment's poses among spectators with the learned potential PET-MAD (149 atoms): 406 s on 16 vCPUs (AMD EPYC).", "r²SCAN+rVV10 single point on a slab in our DFT code, with a search for lower electronic states, 2 runs (148 to 149 atoms): 371 to 496 s each on 16 vCPUs (AMD EPYC).", "optB88-vdW single point on a slab in our DFT code, with a search for lower electronic states, 2 runs (148 to 149 atoms): 160 to 162 s each on 16 vCPUs (AMD EPYC).", "RPBE single point on a slab in our DFT code, with a search for lower electronic states, 2 runs (148 to 149 atoms): 97 to 119 s each on 16 vCPUs (AMD EPYC).", "rev-vdW-DF2 force constants of an adsorbate by finite differences in our DFT code (149 atoms): 270 s on 16 vCPUs (AMD EPYC)."]}